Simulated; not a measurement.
{"step": "Al(N(CH3)2)3Cl* → Al(N(CH3)2)2Cl* + N(CH3)2*", "face": "RhAl(110)", "about": "Part of a network of reactions for the thermal atomic layer deposition of RhAl on itself. The slab was cut from the crystal at rev-vdW-DF2's lattice (a = 2.990 Å), and is 6.4 Å thick, with its lowest 50% of atoms held and Al and Rh outermost. In rev-vdW-DF2 it had the lowest surface energy of 8 endings of 5 low-index faces that aren't polar, each in its smallest cell, at chemical potentials midway between those of the film's equilibria with its two neighbouring solids. In rev-vdW-DF2's tests of this slab with Cl, CO and an adatom, a finer k-mesh than the energies' moved an energy of adsorption by up to 0.04 eV (2.3%), a wider cell (where the site was the same) by 0.009 eV (0.5%), and more held layers by 0.06 eV (3.7%), where the percentages are of those energies' mean size.", "method": "Plane-wave PAW DFT in our DFT code. rev-vdW-DF2 made the structures and vibrations, from starts that learned potentials proposed, and r²SCAN+rVV10, optB88-vdW and RPBE are single points on those structures. optB88-vdW is close kin to rev-vdW-DF2, so their agreement shows little, and RPBE has no dispersion, so it binds large fragments too weakly. A star marks what is adsorbed. Each fragment is alone in its cell on a clean face, where a film that grows is crowded and rough. Energies are electronic, with no zero-point energy unless they say so. The slab is Al56Rh56, with its lowest 56 atoms held, in a cell of 1.77 nm² by 25 Å, with a dipole correction. Its k-mesh is 2×2 shifted for structures and 2×2 shifted for energies, which are extrapolated from a Gaussian smearing of 0.2 eV. Each energy had a search for lower electronic states. rev-vdW-DF2's also tested for a magnet, and the other methods have spin only where it found one. Wavenumbers are with the slab held still, so by the reduced mass the stretch of a bond to one of its atoms is too low, by up to about half where that atom is much the lighter. Reactants and products are each at their lowest found, and apart, from runs that aren't among those timed here. Atoms count as bonded within 1.22 times the sum of their covalent radii plus 0.1 Å, and hollows of different stacking aren't told apart.", "search": "The learned potential PET-MAD began 18 scans and 40 guesses with the bonds half made, and refined the lowest, which it also tried at 24 other places. Another learned potential climbed from 32 copies of the lowest tops. DFT tried 4 of the lowest paths, and a lower one may exist. Moves between sites and conformers are taken to be faster than the step. One calculator jumped between all these structures, which is the likely cause of any warning on its trajectory's energy.", "known_errors": ["Against 15 barriers of small molecules on Ru, Rh, Ir and NiAl, derived from measurements (three are those of functionals that match molecular beams, one of them RPBE), the mean absolute error was 0.41 eV (46% of the mean size) in rev-vdW-DF2, 0.50 (55%) in r²SCAN+rVV10, 0.35 (39%) in optB88-vdW and 0.16 (18%) in RPBE. On average rev-vdW-DF2 put the 7 from the gas 0.56 eV (77%) too low, the 5 splittings on the surface 0.29 eV (31%) too low and the 3 recombinations 0.28 eV (22%) too high. In rev-vdW-DF2, 29 differences between them of over 0.2 eV (0.87 on average) were 58% off, and 86% had the right sign. So rev-vdW-DF2 missed our pass mark (0.2 eV and 25%, with differences under 50% off and 85% right in sign). RPBE met it. Trends between faces are barely tested. No measured case had a halogen, a precursor or a large ligand, or was on Mo or a silicide.", "In all 26 whole reactions that were checked against tabulated enthalpies (of metal halides, carbonyls and RuO₄), all four methods put the way from the gaseous precursor to the film too far uphill, by a mean 1.6 to 1.9 eV a molecule (47% to 57% of the mean size). Their spread doesn't show this error, and how it's shared among the steps is unknown.", "A random 162 steps were searched again on PET-MAD alone, about three times as hard and from another seed. In rev-vdW-DF2 its top was over 0.1 eV lower (about 14% of a typical barrier) in 24, and that much higher in 11. Only 10 of the lower ones were converged saddles that lead to the products, and those were at most 0.5 eV lower.", "As a test of the program alone, VASP made r²SCAN+rVV10 single points on the same structures for 1099 steps of smaller fragments without spin. Its barriers differed from our DFT code's by a mean 0.004 eV (0.6% of their mean size), and by at most 0.03."], "outcome": "The top is a saddle that was converged on DFT's forces, with a negative curvature along its mode. DFT relaxations from its two sides gave the structures before and after it. Those could stop at 0.05 eV/Å, so either may be a shelf and no true minimum.", "top_above_the_reactants_eV": {"rev-vdW-DF2": 0.71, "r²SCAN+rVV10": 0.7, "optB88-vdW": 0.77, "RPBE": 0.81, "range": "0.11 eV, 15% of their mean size (0.07 eV without RPBE)"}, "reaction_energy_eV": {"rev-vdW-DF2": -0.44, "r²SCAN+rVV10": -0.34, "optB88-vdW": -0.44, "RPBE": -0.8, "range": "0.46 eV, 91% of their mean size (0.10 eV without RPBE)", "signs": "agree"}, "rates": {"about": "By transition-state theory, at kT/h over the highest in free energy of the top and the two sides, with no tunnelling, diffusion or count of equivalent paths. Where two fragments meet, a constant is per site, and is to be multiplied by both coverages. The adsorbate's atoms vibrate harmonically on a rigid slab, with imaginary modes and those under 50 cm⁻¹ raised to that, which understates the entropy of what is loosely bound.", "°C": [200, 300, 400], "forward": {"rev-vdW-DF2_zero_point_change_to_the_top_eV": -0.06, "rev-vdW-DF2_prefactor_over_the_top_at_300_°C_per_s": "3.2e+12", "log10_rate_constant_per_s": {"rev-vdW-DF2": [5.5, 6.8, 7.7], "r²SCAN+rVV10": [5.6, 6.9, 7.7], "optB88-vdW": [4.9, 6.3, 7.2], "RPBE": [4.5, 5.9, 6.9], "range": [1.1, 1.0, 0.8], "range_without_RPBE": [0.7, 0.6, 0.5]}}, "backward": {"rev-vdW-DF2_zero_point_change_to_the_top_eV": -0.01, "rev-vdW-DF2_prefactor_over_the_top_at_300_°C_per_s": "9.3e+11", "log10_rate_constant_per_s": {"rev-vdW-DF2": [-0.2, 1.9, 3.4], "r²SCAN+rVV10": [1.0, 2.9, 4.3], "optB88-vdW": [-0.8, 1.4, 3.0], "RPBE": [-5.1, -2.1, 0.0], "range": [6.1, 5.0, 4.3], "range_without_RPBE": [1.8, 1.5, 1.3]}}}, "in_rev-vdW-DF2": {"apart": {"Al(N(CH3)2)3Cl*": "Al to 2 Al and 1 Rh; N to 1 Al (×2); N to 1 Rh", "Al(N(CH3)2)2Cl*": "Al to 2 Al and 1 Rh; N to 1 Al (×2)", "N(CH3)2*": "N to 1 Al and 1 Rh"}, "along_the_path": {"before": {"eV_against_the_top_on_the_structures_mesh": -0.71, "parting_Al1–N24_Å": 1.9, "bonded": "Al to 2 Al and 1 Rh; N to 1 Al (×2); N to 1 Rh"}, "top": {"eV_against_the_top_on_the_structures_mesh": 0.0, "parting_Al1–N24_Å": 2.55, "bonded": "Al to 2 Al and 1 Rh; N to 1 Al (×2); N to 1 Al and 1 Rh"}, "after": {"eV_against_the_top_on_the_structures_mesh": -0.05, "parting_Al1–N24_Å": 3.01, "bonded": "Al to 2 Al and 1 Rh; N to 1 Al (×2); N to 1 Al and 1 Rh"}}, "at_the_top": {"bonds_to_the_slab_Å": {"Al1–Rh(s)": [2.56], "Al1–Al(s)": [2.87, 2.91], "N6–Al(s)": [2.04], "N15–Al(s)": [2.05], "N24–Al(s)": [2.03], "N24–Rh(s)": [2.48]}, "own_bonds_Å": {"Al1–N6": 1.98, "C2–N6": 1.48, "N6–C7": 1.48, "Al1–N15": 1.96, "C11–N15": 1.48, "N15–C16": 1.48, "C20–N24": 1.49, "N24–C25": 1.49, "Al1–Cl29": 2.19}, "bader_charge_e": -0.95, "bader_charges_e": {"Al1": 2.28, "C2": 0.26, "N6": -1.47, "C7": 0.29, "C11": 0.28, "N15": -1.49, "C16": 0.28, "C20": 0.28, "N24": -1.29, "C25": 0.26, "Cl29": -0.8}, "work_function_eV": {"clean": 5.02, "with_it": 4.51}, "d_band_centre_of_the_bonded_atoms_when_clean_eV": -1.62, "largest_move_of_a_slab_atom_Å": 0.26, "wavenumbers_cm-1": "51i 64 72 80 107 119 150 158 166 172 177 195 199 214 226 232 243 250 257 266 274 291 316 344 368 391 404 425 448 461 487 527 547 849 870 882 985 1000 1010 1060 1068 1070 1076 1079 1084 1108 1126 1132 1168 1181 1191 1353 1366 1371 1386 1388 1393 1395 1400 1402 1410 1421 1433 1434 1441 1446 1451 1452 1457 2712 2796 2844 2888 2905 2910 2913 2918 2920 2955 2956 2959 2965 2969 2980 2991 3052 3058", "structure_Å": "Al1 0.00 0.00 2.37; C2 2.39 1.43 2.62; H3 2.80 0.62 1.97; H4 2.47 1.07 3.67; H5 3.01 2.33 2.52; N6 0.98 1.72 2.27; C7 0.58 2.88 3.10; H8 1.33 3.68 2.99; H9 0.52 2.60 4.17; H10 -0.38 3.29 2.78; C11 -2.77 -0.75 2.99; H12 -3.84 -0.50 2.84; H13 -2.55 -0.73 4.07; H14 -2.61 -1.76 2.61; N15 -1.94 0.24 2.26; C16 -2.38 1.57 2.73; H17 -1.95 2.37 2.08; H18 -3.48 1.66 2.64; H19 -2.09 1.76 3.78; C20 1.95 -2.56 2.69; H21 1.76 -2.28 3.73; H22 2.30 -3.61 2.65; H23 2.76 -1.92 2.31; N24 0.71 -2.40 1.88; C25 -0.37 -3.09 2.65; H26 -0.10 -4.15 2.79; H27 -1.31 -3.08 2.07; H28 -0.54 -2.63 3.63; Cl29 0.26 -0.35 4.52; Al(s) 0.70 1.86 0.25; Al(s) -1.90 0.09 0.22; Rh(s) 0.56 -0.78 0.00; Al(s) 0.73 -3.38 0.11"}}, "notes": ["Whatever has over nine atoms other than H is in a wider cell than the rest. Each energy is taken against its own cell's clean slab."], "run_times": ["a search for a fragment's poses with the learned potential PET-MAD (141 atoms): 855 s on 16 vCPUs (AMD EPYC).", "a search for a step's saddles with the learned potential PET-MAD (141 atoms): 1,836 s on 16 vCPUs (Intel Xeon).", "rev-vdW-DF2 search for a saddle and its ends in our DFT code, with the learned potential PET-MAD choosing the steps, 2 runs (141 atoms): 578 to 1,158 s each on 16 vCPUs (AMD EPYC).", "rev-vdW-DF2 relaxation of a slab in our DFT code (112 atoms): 67 s on 16 vCPUs (AMD EPYC).", "rev-vdW-DF2 single point on a slab in our DFT code, with a search for lower electronic states, 3 runs (112 to 141 atoms): 44 to 496 s each on 16 vCPUs (AMD EPYC).", "r²SCAN+rVV10 single point on a slab in our DFT code, with a search for lower electronic states, 2 runs (112 to 141 atoms): 207 to 247 s each on 16 vCPUs (AMD EPYC, Intel Xeon).", "optB88-vdW single point on a slab in our DFT code, with a search for lower electronic states, 2 runs (112 to 141 atoms): 58 to 99 s each on 16 vCPUs (AMD EPYC).", "RPBE single point on a slab in our DFT code, with a search for lower electronic states, 2 runs (112 to 141 atoms): 44 to 45 s each on 16 vCPUs (AMD EPYC).", "searches for saddles and their ends with a learned potential, and not DFT (141 atoms): 8 s on one shared H100.", "rev-vdW-DF2 force constants of an adsorbate by finite differences in our DFT code, 5 runs (141 atoms): 939 to 1,321 s each on 16 vCPUs (AMD EPYC, Intel Xeon)."]}